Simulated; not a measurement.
{"formula": "CaIn2Bi2", "space_group": "Cmcm", "property": "plasma frequency and Fermi velocity", "method": {"name": "r²SCAN+rVV10", "program": "The DFT code and BoltzTraP2 26.3.1", "known_error": "In our tests on 28 metals, its plasma frequencies missed the measured ones by 13% in the median and were mostly too high, most of all in the magnets Fe and FeSn, at 1.7 and 2.6 times the measured."}, "notes": ["BoltzTraP2 interpolated the bands from 2256 irreducible k-points. The sums over the Fermi surface are at 300 K, without spin–orbit coupling. The plasma frequency is Drude's, unscreened. All electrons are taken to have one mean free path λ, which isn't calculated. Correlations that make electrons heavier are left out."], "caution": "The crystal's structure or ground state is in some doubt; see the notes after the results.", "structure": {"cell": {"a": 4.599, "b": 27.797, "c": 4.527}, "sites": [["Ca", "4c", 0, 0.1567, 0.25], ["In", "4c", 0, 0.5477, 0.25], ["In", "4c", 0, 0.955, 0.25], ["Bi", "4c", 0, 0.3682, 0.25], ["Bi", "4c", 0, 0.7479, 0.25]], "relaxed_in": "r²SCAN+rVV10", "starting_structure": "a calculated one from the Alexandria database"}, "values": {"plasma_frequency_eV": 4.97, "rms_fermi_velocity_1e5_m_per_s": 8.13, "resistivity_times_mean_free_path_1e-16_ohm_m2": 17.7, "lowest_plasma_frequency_eV": 2.83, "highest_plasma_frequency_eV": 5.77, "resistivity_times_mean_free_path_along_best_axis_1e-16_ohm_m2": 13.5, "resistivity_times_mean_free_path_along_worst_axis_1e-16_ohm_m2": 41.9}, "ground_state": {"method": "r²SCAN+rVV10", "program": "dft", "energy_above_hull_meV_per_atom": 77, "magnetic_order": "none"}, "notes_on_the_results": {"notes": ["The plasma frequency is 5.77 eV along c, 5.73 along a and 2.83 along b, with a root mean square of 4.97. On their own k-mesh, these sums have 0.41 states per eV and atom at the Fermi level.", "The resistivity times λ is 13.5 × 10⁻¹⁶ Ω m² along c, 13.9 along a and 41.9 along b, with a harmonic mean of 17.7.", "The remaining notes are on the crystal's structure and ground state.", "Another structure of this formula, one built by analogy with a form of CaIn₂P₂, in space group P6_3/mmc, lies 74 meV per atom below the crystal."]}, "run_times": {"this_property": ["r²SCAN+rVV10 single point with band energies, 9 runs (10 atoms, 144 k-points): from 9 s (bands at 60 k-points) to 64 s (bands at 2,256 k-points) on 16 vCPUs, summing to 4.3 min.", "BoltzTraP2, band interpolation and Boltzmann transport, 5 runs (10 atoms, 5 bands): from 4 s (60 irreducible k-points) to 35 s (2,256 irreducible k-points) on 4 vCPUs (Intel Xeon), summing to 67 s.", "Together these used 74 vCPU-minutes."]}}